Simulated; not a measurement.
{"material": "amorphous Si₆₇B₂₁H₁₂ at 2.285 g/cm³", "family": "covalent amorphous films", "design": {"base": "Si", "second": "H", "second_percent": 12, "third": "B", "third_percent": 21, "fourth": null, "fourth_percent": 0, "packing": 100}, "nominal_atomic_percent": {"B": 21.0, "H": 12.0, "Si": 67.0}, "method": "One cell of this glass, which learned potentials quenched from the melt and DFT then relaxed. One cell's values scatter about the glass's. Springs hindered gas molecules from forming while it was hot, and where there is Si they also hinder any O from bonding to C or H. The density is an input. So fast a quench leaves far more dangling bonds than a real film has, and the composition may really crystallise or unmix. VASP then calculated the cells in r²SCAN+rVV10 at one k-point, without spin. A cell counts as relaxed if no force is over 0.15 eV/Å. A learned potential proposes how the ions follow a strain or a field, and directions in which it slides are pinned. That can leave one cell's modulus a fifth too high. The moduli are Voigt's averages, an upper bound. Neighbours are counted within 0.4 Å of the sum of their covalent radii but not across four-membered rings, and their means are over the atoms other than hydrogen. The mean bond length averages each kind of bond's median, and leaves out bonds to hydrogen. The formation energy is from the elements' crystals and molecules, whose runs had their own cutoff and k-meshes, with no correction. The electrons' responses are plain r²SCAN's. The spectrum is of independent electrons on a finer mesh, with the empty bands raised by HSE06's shift. The index is at 633 nm, from ε∞ in a finite field, with that spectrum's dispersion. A defect's absorption can pull a cell's index below √ε∞.", "check_against_measurements": {"summary": "Against measurements on deposited films, at their measured densities, this method's mean error, and its root-mean-square error in a change, were: Young's modulus 15% high and 31% (9 cases, and 4 with no value); index 31% high and 76% (10 cases, and 7 with no value); dielectric constant κ 4% low and 23% (13 cases, and 1 with no value). Over amorphous materials of all sorts, they were 1% high and 2% for 50 bond lengths, and 1% high and 13% for 53 coordination numbers. The index did no better than predicting no change. No formation energy or thermal conductivity was compared.", "properties": {"Young's modulus": {"bar": "missed, with an error in a change of 31%, against a bar of 22% and 143% for predicting no change", "least_change_taken_as_resolved": "37%"}, "dielectric constant κ": {"bar": "missed, with an error in a change of 23%, against a bar of 15% and 40% for predicting no change", "least_change_taken_as_resolved": "27%"}, "mean bond length": {"bar": "missed, with an error in a change of 2.7% among films, against a bar of 2% and 22% for predicting no change", "least_change_taken_as_resolved": "4%"}, "mean coordination number": {"bar": "missed, with an error in a change of 13% (15% among films), against a bar of 10% and 69% for predicting no change", "least_change_taken_as_resolved": "17%"}}, "failed": {"refractive index": "an error in a change of 76%, against a bar of 3.5% and 18% for predicting no change"}}, "atoms_in_the_cell": {"B": 23, "H": 13, "Si": 73}, "density_g_per_cm3": 2.285, "youngs_modulus_gpa": 105.503, "mean_coordination": 4.365, "mean_bond_length_angstrom": 2.181, "formation_energy_ev_per_atom": 0.224, "pressure_gpa": 1.52, "bulk_modulus_gpa": 78.195, "shear_modulus_gpa": 41.37, "hse06_gap_between_levels_at_gamma_ev": 0.237, "failures": ["It gave no response to a field. Its gap in r²SCAN is under 0.25 eV, which is too narrow for a finite field."], "structure_from_the_learned_potential": {"cubic_cell_side_angstrom": 11.888, "positions_angstrom": {"B": [[7.976, 6.878, 10.996], [11.596, 10.591, 6.728], [9.904, 10.449, 6.202], [6.659, 7.146, 9.85], [6.437, 7.384, 11.578], [5.967, 5.557, 9.448], [8.975, 11.756, 7.077], [8.129, 5.16, 11.295], [8.362, 2.032, 4.494], [10.648, 0.139, 6.466], [7.209, 2.018, 3.245], [6.319, 9.146, 0.52], [7.336, 6.198, 0.59], [7.708, 5.761, 9.681], [6.236, 3.844, 6.38], [5.601, 6.018, 0.386], [10.068, 0.772, 7.999], [5.303, 4.86, 10.937], [6.892, 4.346, 10.343], [11.697, 0.165, 7.856], [0.695, 1.479, 0.653], [6.649, 4.625, 0.185], [5.162, 6.594, 10.642]], "H": [[10.676, 0.326, 11.021], [4.147, 7.186, 10.449], [6.654, 3.751, 0.988], [6.62, 10.384, 8.587], [6.643, 8.063, 9.094], [5.779, 8.517, 11.466], [7.811, 6.433, 1.649], [9.181, 4.665, 11.54], [10.853, 0.118, 8.891], [7.476, 9.418, 0.439], [9.583, 10.339, 5.048], [10.88, 0.853, 5.538], [10.936, 3.893, 0.772]], "Si": [[8.263, 5.835, 4.359], [2.169, 6.873, 8.108], [9.393, 11.475, 11.204], [3.115, 10.601, 0.379], [8.465, 2.242, 1.756], [5.454, 8.756, 2.318], [1.909, 4.973, 0.053], [0.196, 3.337, 11.879], [10.702, 8.488, 6.22], [4.377, 10.253, 3.8], [7.381, 2.566, 9.655], [0.593, 10.752, 3.055], [10.12, 2.088, 3.426], [1.464, 1.4, 7.911], [5.353, 5.14, 7.594], [10.264, 5.97, 3.106], [1.723, 8.791, 11.62], [3.714, 3.695, 11.199], [9.623, 4.082, 6.983], [7.351, 8.915, 3.897], [1.652, 10.433, 9.908], [7.979, 3.764, 5.42], [7.202, 0.138, 2.358], [5.202, 4.292, 4.708], [3.025, 3.848, 5.28], [9.32, 11.176, 1.644], [2.235, 1.735, 1.964], [9.74, 7.7, 11.087], [2.781, 11.413, 2.55], [1.893, 0.47, 11.218], [11.614, 4.687, 5.947], [5.356, 11.008, 9.18], [2.75, 8.9, 4.919], [4.047, 1.706, 5.223], [7.889, 1.361, 11.517], [11.031, 6.25, 9.764], [4.686, 6.531, 2.081], [11.631, 6.876, 4.783], [11.43, 3.981, 3.697], [9.082, 5.887, 8.26], [5.94, 6.4, 4.079], [2.672, 0.146, 6.346], [6.538, 11.067, 4.391], [2.53, 5.665, 2.233], [8.82, 7.094, 6.302], [7.639, 0.714, 5.846], [0.561, 8.741, 1.801], [5.309, 2.504, 3.263], [9.433, 9.198, 2.873], [5.394, 7.173, 6.347], [1.833, 3.693, 3.293], [1.147, 10.555, 5.334], [2.949, 4.789, 7.426], [7.158, 8.645, 6.254], [3.522, 8.377, 7.035], [10.402, 7.671, 1.473], [5.407, 1.401, 8.927], [11.296, 0.592, 2.027], [5.246, 10.588, 11.467], [1.596, 7.426, 3.461], [5.876, 0.65, 0.541], [3.144, 1.869, 9.749], [4.323, 2.315, 1.136], [5.816, 1.932, 6.712], [9.642, 9.641, 9.743], [9.567, 2.552, 8.695], [11.878, 7.599, 8.006], [8.395, 9.993, 7.72], [11.345, 3.824, 9.686], [0.927, 3.665, 7.783], [3.366, 10.465, 8.101], [1.553, 6.749, 10.428], [11.727, 9.847, 8.67]]}}, "structure_relaxed_by_dft": {"cubic_cell_side_angstrom": 11.888, "positions_angstrom": {"B": [[7.987, 6.88, 10.987], [11.69, 10.614, 6.769], [10.015, 10.418, 6.163], [6.679, 7.161, 9.825], [6.442, 7.418, 11.557], [5.966, 5.572, 9.427], [9.034, 11.687, 7.058], [8.118, 5.159, 11.303], [8.431, 1.885, 4.467], [10.703, 0.139, 6.508], [7.263, 2.206, 3.218], [6.357, 9.156, 0.534], [7.325, 6.214, 0.582], [7.716, 5.754, 9.68], [6.253, 3.833, 6.378], [5.585, 6.052, 0.365], [10.09, 0.719, 8.043], [5.289, 4.896, 10.917], [6.875, 4.354, 10.34], [11.74, 0.203, 7.911], [0.705, 1.467, 0.647], [6.625, 4.651, 0.176], [5.164, 6.634, 10.612]], "H": [[10.672, 0.337, 11.004], [4.143, 7.222, 10.39], [6.605, 3.771, 0.977], [6.605, 10.35, 8.65], [6.68, 8.076, 9.056], [5.896, 8.602, 11.387], [7.789, 6.466, 1.65], [9.167, 4.642, 11.554], [10.921, 0.145, 8.95], [7.524, 9.432, 0.509], [9.728, 10.32, 4.986], [10.92, 0.869, 5.582], [10.922, 3.868, 0.806]], "Si": [[8.211, 5.734, 4.277], [2.139, 6.9, 8.079], [9.386, 11.492, 11.217], [3.127, 10.594, 0.44], [8.515, 2.353, 1.7], [5.392, 8.763, 2.268], [1.864, 4.982, 0.048], [0.171, 3.322, 11.888], [10.549, 8.384, 6.233], [4.371, 10.259, 3.783], [7.346, 2.568, 9.656], [0.579, 10.757, 3.103], [10.168, 2.055, 3.419], [1.498, 1.435, 7.953], [5.324, 5.133, 7.582], [10.247, 5.918, 3.087], [1.709, 8.809, 11.66], [3.702, 3.74, 11.191], [9.571, 3.962, 6.908], [7.277, 8.877, 3.917], [1.644, 10.446, 9.911], [7.898, 3.679, 5.307], [7.208, 0.251, 2.462], [5.14, 4.351, 4.726], [2.969, 3.885, 5.289], [9.293, 11.231, 1.664], [2.26, 1.766, 1.959], [9.761, 7.682, 11.054], [2.761, 11.451, 2.606], [1.925, 0.459, 11.236], [11.58, 4.657, 5.943], [5.371, 10.993, 9.238], [2.776, 8.9, 4.917], [4.074, 1.768, 5.199], [7.875, 1.357, 11.51], [11.053, 6.224, 9.754], [4.633, 6.535, 2.044], [11.582, 6.85, 4.786], [11.439, 3.961, 3.685], [9.047, 5.786, 8.197], [5.92, 6.461, 4.053], [2.716, 0.195, 6.373], [6.517, 11.048, 4.415], [2.484, 5.693, 2.221], [8.723, 6.957, 6.237], [7.662, 0.638, 5.871], [0.526, 8.751, 1.86], [5.337, 2.605, 3.242], [9.217, 9.142, 2.649], [5.351, 7.169, 6.36], [1.837, 3.71, 3.276], [1.205, 10.569, 5.361], [2.913, 4.811, 7.433], [7.143, 8.612, 6.284], [3.521, 8.399, 7.05], [10.414, 7.61, 1.456], [5.39, 1.389, 8.938], [11.329, 0.586, 2.034], [5.27, 10.605, 11.534], [1.586, 7.417, 3.512], [5.882, 0.68, 0.607], [3.146, 1.893, 9.789], [4.331, 2.369, 1.129], [5.855, 1.913, 6.731], [9.676, 9.649, 9.77], [9.525, 2.507, 8.683], [11.839, 7.563, 7.969], [8.522, 9.89, 7.689], [11.291, 3.814, 9.689], [0.899, 3.676, 7.806], [3.389, 10.474, 8.126], [1.559, 6.763, 10.421], [11.741, 9.831, 8.653]]}}, "run_times": ["melt and quenches on learned NEPs in LAMMPS, and an anneal on PET-MAD-S 1.6, 6 runs (109 to 110 atoms): 2,637 to 3,086 s each on 4 vCPUs (Intel Xeon).", "r²SCAN+rVV10 relaxation in VASP, 6 runs (109 to 110 atoms): 388 to 834 s each on 16 vCPUs (AMD EPYC, Intel Xeon).", "r²SCAN response to a field in VASP, with no result, 3 runs: 36 to 61 s each on 16 vCPUs (AMD EPYC, Intel Xeon).", "r²SCAN+rVV10 elastic constants in VASP, 6 runs (109 to 110 atoms): 462 to 1,340 s each on 16 vCPUs (AMD EPYC, Intel Xeon).", "HSE06 levels in VASP, 4 runs (109 atoms): 65 to 79 s each on 16 vCPUs (AMD EPYC, Intel Xeon).", "r²SCAN optical spectrum in VASP, 4 runs (109 atoms): 239 to 583 s each on 16 vCPUs (AMD EPYC, Intel Xeon).", "r²SCAN response to a field in VASP (109 atoms): 789 s on 16 vCPUs (Intel Xeon).", "r²SCAN+rVV10 force constants in VASP (109 atoms): 378 s on 16 vCPUs (AMD EPYC)."]}